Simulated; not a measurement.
{"formula": "La3GaO6", "space_group": "Cmc2_1", "property": "point defect", "of": {"defect": "interstitial Ga"}, "method": {"name": "HSE06 supercell at one k-point, with the atoms held where r²SCAN left them after a search in PBEsol, and corrected for its size", "program": "VASP 6.6.1, with our DFT code for the band gap and the permittivities, and pydefect 0.10.1 for the correction", "known_error": "This sort of defect wasn't checked systematically, but donors' levels deeper than 0.1 eV were 0.3 eV from measured ones on average, and anion vacancies' 0.5 eV."}, "notes": ["Charges from +3 to −3 were calculated, in a supercell of 60 atoms whose images lie 9.5 Å apart. There, at one mean-value k-point, away from Γ, VASP relaxed 33 defect structures with PBEsol, and then, with r²SCAN, the best at each charge that the defect held. A relaxation stops, often at its first step in the second functional, once it is predicted to gain under 4 meV more in the first or 8 meV in the second, and that gain is counted. One that runs out of steps may have up to 50 meV left. The size correction (after Kumagai and Oba) uses a static permittivity of 16.4 to 18.5 by axis.", "Each charge's spin was chosen at a k-point that splits degenerate levels, and in PBEsol unless another came close there, so a higher one may be the true one. Only its likeliest places were calculated, so a lower one may have been missed. Only the nearest neighbours are listed, so longer bonds may be left out.", "The remaining notes are on the crystal's structure and ground state.", "The gap in r²SCAN is typically 20 to 30% too narrow, by our tests."], "caution": "Some of these results are doubtful; see the notes after them.", "structure": {"cell": {"a": 9.404, "b": 11.829, "c": 5.684}, "sites": [["La", "4a", 0, 0.1053, 0], ["La", "8b", 0.1937, 0.3929, 0.0375], ["Ga", "4a", 0, 0.3085, 0.5752], ["O", "4a", 0, 0.286, 0.2537], ["O", "4a", 0, 0.4547, 0.6992], ["O", "8b", 0.1516, 0.2402, 0.7365], ["O", "8b", 0.159, 0.0114, 0.2719]], "relaxed_in": "r²SCAN", "starting_structure": "a calculated one from the Materials Project"}, "values": {"host_band_gap_eV": 5.48, "stable_charges": [3, 1, -1, -2, -3], "further_charges_may_be_stable": true, "transition_levels": [{"charges": "+3/+1", "above_valence_band_eV": 3.08, "below_conduction_band_eV": 2.4}, {"charges": "+1/-1", "above_valence_band_eV": 4.09, "below_conduction_band_eV": 1.39}, {"charges": "-1/-2", "above_valence_band_eV": 4.26, "below_conduction_band_eV": 1.22}, {"charges": "-2/-3", "above_valence_band_eV": 4.68, "below_conduction_band_eV": 0.8}]}, "ground_state": {"method": "r²SCAN", "program": "our DFT code", "energy_above_hull_meV_per_atom": 0, "magnetic_order": "none"}, "notes_on_the_results": {"notes": ["VASP then ran HSE06 on eleven of the defect's structures and on the perfect cell, with the atoms held. Those are the states that were stable in r²SCAN or might become so, and the hybrid hasn't tested any other charge. The valence-band top is the perfect cell's highest level, moved by r²SCAN's step from its k-point to the true top, and the gap of 5.5 eV is HSE06's by our DFT code.", "As the Fermi level rises through the gap, the defect's charge goes from +3 to +1, then −1, then −2, then −3. (+3/+1) lies 3.08 eV above the valence-band top and 2.40 eV below the conduction-band bottom. It takes more than one electron at once (negative U), and there the charge +2 lies 0.26 eV higher. (+1/−1) lies 4.09 eV above the valence-band top and 1.39 eV below the conduction-band bottom. It takes more than one electron at once, but there the charge 0 lies 0.02 eV higher, so near that a negative U isn't shown. (−1/−2) lies 4.26 eV above the valence-band top and 1.22 eV below the conduction-band bottom. (−2/−3) lies 4.68 eV above the valence-band top and 0.80 eV below the conduction-band bottom.", "At a charge of +3, it has 5 O at 1.88 to 2.05 Å, and one O atom has moved 0.8 Å towards it. At a charge of +1, it has 3 O at 1.93 to 2.26 Å. At a charge of −1, it has 2 O at 1.85 to 2.17 Å, and one O atom has moved 1.1 Å away from it. At a charge of −2, with one unpaired electron and 50% of the atoms' spin on two Ga, it has 2 O at 1.88 to 2.24 Å, and one O atom has moved 1.2 Å away from it. At a charge of −3, it has 2 O at 1.93 to 2.29 Å, and 2 O atoms have moved 0.9 to 1.1 Å away from it.", "At a charge of −3 at least one starting structure didn't settle, or rearranged the whole cell, and is left out. Much of the conduction-band bottom lies on La, whose 4f levels r²SCAN misplaces, so the defect's levels are less sure than usual. At charges of −1, −2 and −3, besides the usual starting structures, three of the structures began with this Ga in the void that it takes at a charge of +1, and two in other voids that were used for the positive charges. In r²SCAN the best structure at −1 and −3 came from such a starting structure. Each new best structure was then relaxed at the charges beside its own too, and that led to the best at 0, −1 and −2. At 0, −1, −2 and −3, r²SCAN relaxed more than one structure, and the first was kept unless another lay over 0.05 eV lower, both with and without the size correction. At 0, −1 and −2 the hybrid was also run on a structure that r²SCAN puts close to its best, and took the lower by its own energies, which needn't be r²SCAN's choice.", "HSE06 often makes so wide a gap too narrow, by a few tenths of an eV or, in the widest, by over 2 eV, so levels may lie further from one edge or both than is given, and one just inside the true gap may be missed."]}, "run_times": {"this_property": ["Our DFT code, r²SCAN single point (20 atoms, 32 k-points): 17 s on 4 vCPUs (AMD EPYC).", "Our DFT code, HSE06 single point with band energies (20 atoms, 16 k-points, bands at 1 k-point): 1.8 min on 16 vCPUs (AMD EPYC).", "Our DFT code, r²SCAN single point with band energies (20 atoms, 54 k-points, bands at 4 k-points): 24 s on 4 vCPUs (AMD EPYC).", "Our DFT code, r²SCAN DFPT Γ-point phonons, permittivity and Born charges with their ground state (20 atoms, 32 k-points, further k-points of its own for the field's response): 55 s on 16 vCPUs (AMD EPYC).", "pydefect, finite-size charge corrections, 49 runs: 2 to 5 s each on 4 vCPUs, summing to 2.1 min.", "Its runs, timed or not, include those on the perfect crystal, and the semilocal search for the defect's structures."]}}